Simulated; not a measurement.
{"formula": "Si2ON2", "space_group": "Cmc2_1", "property": "a dopant's or impurity's charge states, levels and formation energy", "of": {"defect": "La on Si's site"}, "series": ["Guests on Si's site in Si2ON2 (Cmc2_1)", "La on Si's site in different crystals"], "results": {"r²SCAN": {"method": {"name": "r²SCAN supercell at one k-point, searched from several starting structures in PBEsol, corrected for its size, and set against HSE06's band edges, with the energies of the states that are stable or nearly so from a larger supercell of 160 atoms", "program": "VASP 6.6.1 for the supercells and the alignment of the band edges, and our DFT code for the host's permittivities, gap in HSE06 and competing phases, with our own scripts for the search, the relaxations and the size correction", "known_error": "As it's run here, 23 levels of single acceptors were 0.20 eV from measured ones on average, or 48% of their mean depth, and mostly too deep. It gave no value for 1 more, which may be the harder ones. The tests of the method as it's run here weren't blind: the calculation, and our rules for which values count, were refined after results on those cases had been seen, though nothing was fitted to them. With earlier builds and no larger supercell, a blind test missed our pass mark on 15 acceptors, whose depths were 0.20 eV from measured ones on average (75% of the mean depth), and mostly too large. Formation energies were checked only for 8 interstitial 3d metals in Si, and were 0.43 eV (16%) from measured ones on average, and mostly too low.", "formation_energies": "They are VASP's, all shifted by under 0.01 eV, which is our DFT code's difference from it on single points at a charge of −1, each with its own elements. That is because VASP's PAW files here are lighter. At a charge of +3 the shifted energy still lies about 0.10 eV above our DFT code's."}, "values": {"host_band_gap_in_HSE06_eV": 6.62, "stable_charges": [0, -1, -2, -3], "further_charges_may_be_stable": true, "transition_levels": [{"charges": "0/-1", "above_valence_band_eV": 2.06, "below_conduction_band_eV": 4.56}, {"charges": "-1/-2", "above_valence_band_eV": 6.21, "below_conduction_band_eV": 0.4}, {"charges": "-2/-3", "above_valence_band_eV": 6.23, "below_conduction_band_eV": 0.39}], "formation_energy_with_fermi_level_at_valence_band_top_eV": {"0": 6.31, "-1": 8.37, "-2": 14.58, "-3": 20.81}, "formation_energy_with_fermi_level_in_mid_gap_eV": 5.06, "growth_for_these_energies": {"favours_the_defect": "most", "chemical_potentials_from_elements_at_0_K_eV": {"La": -4.06, "Si": -1.6}, "in_equilibrium_with": ["N₂ gas at 1000 K and 1 bar", "solid Si₃N₄ from the Materials Project", "solid La₂Si₂O₇ from the Materials Project"]}, "unpaired_electrons": {"0": 1, "-1": 0, "-2": 1, "-3": 0}, "capture_of_a_carrier": {"charge_before": 0, "captures": "electron", "zero_phonon_line_eV": 4.56, "relaxation_energy_eV": 1.32, "mean_phonon_energy_meV": 75, "huang_rhys_factor": null, "classical_barrier_to_nonradiative_capture_eV": 1.99, "emission_peak_if_radiative_eV": 3.24, "emission_width_at_300_K_eV": 0.78}}, "bader_charges": {"method": "Bader's partition of r²SCAN's density in our DFT code, on VASP's structures and spins, in units of e. They are usually much smaller than formal charges.", "by_the_cell's_charge": {"+3": {"guest": 2.07, "atom_that_it_replaces": 3.26, "nearest_neighbours": [{"element": "O", "count": 2, "mean_charge": -1.59, "in_the_perfect_crystal": -1.7}, {"element": "N", "count": 3, "mean_charge": -2.33, "in_the_perfect_crystal": -2.41}]}, "+1": {"guest": 2.08, "atom_that_it_replaces": 3.26, "nearest_neighbours": [{"element": "O", "count": 2, "mean_charge": -1.59, "in_the_perfect_crystal": -1.7}, {"element": "N", "count": 2, "mean_charge": -2.27, "in_the_perfect_crystal": -2.41}]}, "0": {"guest": 2.05, "atom_that_it_replaces": 3.26, "nearest_neighbours": [{"element": "O", "count": 1, "mean_charge": -1.5, "in_the_perfect_crystal": -1.7}, {"element": "N", "count": 3, "mean_charge": -2.3, "in_the_perfect_crystal": -2.41}]}, "−1": {"guest": 2.04, "atom_that_it_replaces": 3.26, "nearest_neighbours": [{"element": "O", "count": 1, "mean_charge": -1.54, "in_the_perfect_crystal": -1.7}, {"element": "N", "count": 3, "mean_charge": -2.29, "in_the_perfect_crystal": -2.41}]}, "−2": {"guest": 1.88, "atom_that_it_replaces": 3.26, "nearest_neighbours": [{"element": "O", "count": 1, "mean_charge": -1.58, "in_the_perfect_crystal": -1.7}, {"element": "N", "count": 3, "mean_charge": -2.29, "in_the_perfect_crystal": -2.41}]}, "−3": {"guest": 1.88, "atom_that_it_replaces": 3.26, "nearest_neighbours": [{"element": "O", "count": 1, "mean_charge": -1.5, "in_the_perfect_crystal": -1.7}, {"element": "N", "count": 3, "mean_charge": -2.31, "in_the_perfect_crystal": -2.41}]}}}, "second_code": {"method": "Our DFT code repeated the stable states in r²SCAN as single points on VASP's structures and spins, with its own PAW files and its own energies of the elements. It then searched each for a lower electronic state, with the spin free and the atoms held. The structures, the band edges, any change in a larger supercell and any hydrogen-like estimate are taken from the first calculation, so those aren't checked.", "levels_above_valence_band": {"(0/−1)": {"VASP_eV": 2.06, "dft_eV": 2.05, "difference_as_percent_of_the_gap": -0.2}, "(−1/−2)": {"VASP_eV": 6.21, "dft_eV": 6.21, "difference_as_percent_of_the_gap": 0.0}, "(−2/−3)": {"VASP_eV": 6.23, "dft_eV": 6.21, "difference_as_percent_of_the_gap": -0.2}}, "formation_energy_from_the_elements_in_mid_gap": {"VASP_eV": 2.61, "dft_eV": 2.61, "difference_as_percent": -0.1}, "search_by_charge": {"+3": "It found no state more than 0.05 eV lower.", "+1": "It found no state more than 0.05 eV lower.", "0": "It found no state more than 0.05 eV lower.", "−1": "It found no state more than 0.05 eV lower.", "−2": "It found no state more than 0.05 eV lower.", "−3": "It found no state more than 0.05 eV lower."}}, "g0w0": {"method": "Our DFT code ran G₀W₀ from r²SCAN, without spin–orbit coupling, on the host's own cell, with a k-mesh of 3×3×3, and on the defect's closed shells, with the supercell's 80 sites and one k-point. A closed shell's quasiparticle gives the level with the atoms held, and our own code corrects that for the cell's size, taking its charge as a point. VASP's energy of the relaxation that follows is added where an electron leaves, and subtracted where one arrives. A level that takes several electrons at once is the mean of its steps. These levels weren't converged in the cell's size or checked against measurements, and a d or f level can depend strongly on the functional from which G₀W₀ starts.", "host's_gap_eV": 7.62, "levels": {"(0/−1)": {"r²SCAN's_level_as_percent_of_HSE06's_gap": 31, "G₀W₀'s_level_above_its_valence_band_eV": 2.24, "as_percent_of_its_gap": 29, "steps": [{"from_charge": -1, "to_charge": 0, "G₀W₀'s_level_with_the_atoms_held_eV": 1.26, "r²SCAN's_relaxation_energy_in_the_first_supercell_eV": 0.8, "change_in_a_larger_supercell_eV": 0.18}]}, "(−1/−2)": {"r²SCAN's_level_as_percent_of_HSE06's_gap": 94, "G₀W₀'s_level_above_its_valence_band_eV": 7.01, "as_percent_of_its_gap": 92, "steps": [{"from_charge": -1, "to_charge": -2, "G₀W₀'s_level_with_the_atoms_held_eV": 8.41, "r²SCAN's_relaxation_energy_in_the_first_supercell_eV": 1.15, "change_in_a_larger_supercell_eV": -0.25}]}, "(−2/−3)": {"r²SCAN's_level_as_percent_of_HSE06's_gap": 94, "G₀W₀'s_level_above_its_valence_band_eV": 6.82, "as_percent_of_its_gap": 90, "steps": [{"from_charge": -3, "to_charge": -2, "G₀W₀'s_level_with_the_atoms_held_eV": 5.24, "r²SCAN's_relaxation_energy_in_the_first_supercell_eV": 1.45, "change_in_a_larger_supercell_eV": 0.14}]}}}}, "HSE06": {"method": {"name": "HSE06 supercell at one k-point, with the atoms relaxed from where r²SCAN left them after a search in PBEsol, and also from where the other hybrid did, and corrected for its size, with r²SCAN's changes of energy in a larger supercell of 160 atoms", "program": "Our DFT code, after the semilocal runs in VASP 6.6.1, with our own scripts for the search, the relaxations and the size correction", "known_error": "As it's run here, 22 levels of single acceptors were 0.12 eV from measured ones on average, or 29% of their mean depth. It gave no value for 2 more, which may be the harder ones. The tests of the method as it's run here weren't blind: the calculation, and our rules for which values count, were refined after results on those cases had been seen, though nothing was fitted to them."}, "values": {"host_band_gap_eV": 6.6, "stable_charges": null, "transition_levels": [{"charges": "+3/+1", "above_valence_band_eV": null, "below_conduction_band_eV": null}, {"charges": "+1/0", "above_valence_band_eV": null, "below_conduction_band_eV": null}, {"charges": "0/-1", "above_valence_band_eV": 1.89, "below_conduction_band_eV": 4.71}, {"charges": "-1/-3", "above_valence_band_eV": 6.12, "below_conduction_band_eV": 0.48}], "capture_of_a_carrier": {"charge_before": 0, "captures": "electron", "zero_phonon_line_eV": 4.71, "relaxation_energy_eV": 1.37, "mean_phonon_energy_meV": 77, "huang_rhys_factor": null, "classical_barrier_to_nonradiative_capture_eV": 2.04, "emission_peak_if_radiative_eV": 3.34, "emission_width_at_300_K_eV": 0.8}}}, "DD-RSH-CAM": {"method": {"name": "DD-RSH-CAM supercell at one k-point, with the atoms relaxed from where r²SCAN left them after a search in PBEsol, and also from where the other hybrid did, and corrected for its size, with r²SCAN's changes of energy in a larger supercell of 160 atoms", "program": "Our DFT code, after the semilocal runs in VASP 6.6.1, with our own scripts for the search, the relaxations and the size correction", "known_error": "As it's run here, 20 levels of single acceptors were 0.53 eV from measured ones on average, or 122% of their mean depth, and mostly too deep. We count that as a miss. It gave no value for 4 more, which may be the harder ones. The tests of the method as it's run here weren't blind: the calculation, and our rules for which values count, were refined after results on those cases had been seen, though nothing was fitted to them."}, "values": {"host_band_gap_eV": 8.13, "stable_charges": null, "transition_levels": [{"charges": "+3/+1", "above_valence_band_eV": null, "below_conduction_band_eV": null}, {"charges": "+1/0", "above_valence_band_eV": null, "below_conduction_band_eV": null}, {"charges": "0/-1", "above_valence_band_eV": 3.03, "below_conduction_band_eV": 5.1}, {"charges": "-1/-2", "above_valence_band_eV": 7.21, "below_conduction_band_eV": 0.92}, {"charges": "-2/-3", "above_valence_band_eV": 7.24, "below_conduction_band_eV": 0.89}]}}}, "formation_energy_from_the_elements_in_mid_gap": {"about": "The guest comes from its element at 0 K, and any atom that it replaces returns to its own, so no compound limits their chemical potentials. The Fermi level is in the middle of HSE06's gap, and each method has its own lowest charge there. The elements have r²SCAN's structures and magnetic orders in each method, but for weak moments and moves worth under 0.05 eV, and any change that r²SCAN found in a larger supercell is added in each. Unless it's noted otherwise, the r²SCAN and rev-vdW-DF2 values are VASP's, shifted by our DFT code's difference from it on single points in r²SCAN. The HSE06 value comes from the same code and supercells as its levels, with no dispersion forces. The rev-vdW-DF2 value comes from single points in VASP on r²SCAN's structures and spins, at each charge within 0.5 eV of the lowest in r²SCAN. HSE06's and rev-vdW-DF2's formation energies haven't been checked against measurements. HSE06's value rests on elemental La, and a hybrid is poorly suited to a metal with partly filled d bands.", "r²SCAN": {"program": "VASP, shifted towards our DFT code", "charge": -1, "energy_eV": 2.61}, "HSE06": {"program": "our DFT code", "charge": -1, "energy_eV": 2.72, "by_charge_with_fermi_level_at_valence_band_top_eV": {"0": 4.13, "−1": 6.02, "−3": 18.26}}, "rev-vdW-DF2": {"program": "VASP, shifted towards our DFT code", "charge": -1, "energy_eV": 2.28}, "agreement": {"on_the_sign": "they agree", "spread_eV": 0.44, "spread_as_percent_of_the_mean_size": 17}}, "explaining_quantities": {"about": "These are for the first supercell, and the charges that came out stable, except those whose energy is only an estimate. Each functional relaxes from the last one's structure, and stops once it's predicted to gain under 8 meV more (16 in r²SCAN, after its first step), so distances may be a few hundredths of an Å off its own minimum, or still the last one's. One k-point can split bonds that should be equal, by as much as 6% for a soft centre in a narrow gap, and so a splitting of that size doesn't show a real distortion. A guest's move off its site may be false too. Orbitals are Kohn–Sham ones at the supercell's one k-point, which misses the band edges, and count from that functional's own valence-band top with no correction for the cell's charge, so they aren't transition levels. The nearest atoms needn't all be bonded.", "host_band_edges_on_r²SCAN's_structure_with_the_mean_potentials_aligned": {"r²SCAN": {"valence_band_top_eV": 0.0, "conduction_band_bottom_eV": 5.63}, "HSE06": {"valence_band_top_eV": -0.72, "conduction_band_bottom_eV": 5.9}}, "host_static_permittivity_in_r²SCAN_principal_values": [5.4, 6.1, 6.5], "r²SCAN": {"moments_and_shares": "within VASP's atomic spheres", "nearest_atoms_of_the_replaced_atom_Å": {"O": [1.62], "N": [1.72, 1.72, 1.73]}, "by_charge": {"+3": {"is_settled": false, "nearest_atoms_Å": {"O": [2.2, 2.52], "N": [2.32, 2.58, 2.69]}, "guest_off_its_site_Å": 2.48, "largest_move_of_a_host_atom_Å": 1.35, "the_cell's_moment_μB": 0, "highest_filled_orbital": {"eV": 0.24, "percent_on_the_guest": 2}, "lowest_empty_orbital": {"eV": 2.0, "percent_on_the_guest": 0}}, "+1": {"is_settled": false, "nearest_atoms_Å": {"O": [2.13, 2.62], "N": [2.31, 2.65]}, "guest_off_its_site_Å": 1.91, "largest_move_of_a_host_atom_Å": 0.66, "the_cell's_moment_μB": 2, "moment_on_the_guest_μB": -0.01, "highest_filled_orbital": {"eV": 0.12, "percent_on_the_guest": 2}, "lowest_empty_orbital": {"eV": 1.05, "percent_on_the_guest": 1}}, "0": {"nearest_atoms_Å": {"O": [2.13, 2.62], "N": [2.31, 2.48, 2.62]}, "guest_off_its_site_Å": 1.89, "largest_move_of_a_host_atom_Å": 0.75, "the_cell's_moment_μB": 1, "moment_on_the_guest_μB": 0.0, "highest_filled_orbital": {"eV": 0.6, "percent_on_the_guest": 2}, "lowest_empty_orbital": {"eV": 1.73, "percent_on_the_guest": 1}}, "-1": {"nearest_atoms_Å": {"O": [2.16], "N": [2.33, 2.35, 2.5]}, "guest_off_its_site_Å": 0.92, "largest_move_of_a_host_atom_Å": 1.03, "the_cell's_moment_μB": 0, "highest_filled_orbital": {"eV": 0.59, "percent_on_the_guest": 9}, "lowest_empty_orbital": {"eV": 5.78, "percent_on_the_guest": 77}}, "-2": {"nearest_atoms_Å": {"O": [2.28], "N": [2.28, 2.32, 2.48], "Si": [2.79]}, "guest_off_its_site_Å": 0.9, "largest_move_of_a_host_atom_Å": 1.43, "the_cell's_moment_μB": 1, "moment_on_the_guest_μB": 0.17, "highest_filled_orbital": {"eV": 3.27, "percent_on_the_guest": 30}, "lowest_empty_orbital": {"eV": 5.2, "percent_on_the_guest": 42}}, "-3": {"nearest_atoms_Å": {"O": [2.18], "N": [2.35, 2.37, 2.42]}, "guest_off_its_site_Å": 0.89, "largest_move_of_a_host_atom_Å": 1.62, "the_cell's_moment_μB": 0, "highest_filled_orbital": {"eV": 3.21, "percent_on_the_guest": 23}, "lowest_empty_orbital": {"eV": 5.79, "percent_on_the_guest": 66}}}}, "HSE06": {"moments_and_shares": "Hirshfeld's and Voronoi's, in our DFT code", "nearest_atoms_of_the_replaced_atom_Å": {"O": [1.62], "N": [1.72, 1.72, 1.73]}, "by_charge": {"+3": {"is_settled": false, "nearest_atoms_Å": {"O": [2.17, 2.52], "N": [2.31, 2.57, 2.67]}, "guest_off_its_site_Å": 2.47, "largest_move_of_a_host_atom_Å": 1.37, "the_cell's_moment_μB": 0, "highest_filled_orbital": {"eV": 0.19, "percent_on_the_guest": 1}, "lowest_empty_orbital": {"eV": 3.31, "percent_on_the_guest": 0}}, "+1": {"is_settled": false, "nearest_atoms_Å": {"O": [2.13, 2.6], "N": [2.3, 2.62]}, "guest_off_its_site_Å": 1.95, "largest_move_of_a_host_atom_Å": 0.64, "the_cell's_moment_μB": 2, "moment_on_the_guest_μB": 0.01, "highest_filled_orbital": {"eV": 0.14, "percent_on_the_guest": 1}, "lowest_empty_orbital": {"eV": 2.17, "percent_on_the_guest": 0}}, "0": {"is_settled": false, "nearest_atoms_Å": {"O": [2.12, 2.62], "N": [2.3, 2.47, 2.6]}, "guest_off_its_site_Å": 1.87, "largest_move_of_a_host_atom_Å": 0.75, "the_cell's_moment_μB": 1, "moment_on_the_guest_μB": 0.01, "highest_filled_orbital": {"eV": 0.61, "percent_on_the_guest": 1}, "lowest_empty_orbital": {"eV": 2.76, "percent_on_the_guest": 0}}, "-1": {"is_settled": false, "nearest_atoms_Å": {"O": [2.16], "N": [2.31, 2.33, 2.48]}, "guest_off_its_site_Å": 0.89, "largest_move_of_a_host_atom_Å": 1.01, "the_cell's_moment_μB": 0, "highest_filled_orbital": {"eV": 0.58, "percent_on_the_guest": 5}, "lowest_empty_orbital": {"eV": 6.78, "percent_on_the_guest": 38}}, "-3": {"is_settled": false, "nearest_atoms_Å": {"O": [2.19], "N": [2.35, 2.36, 2.41]}, "guest_off_its_site_Å": 0.84, "largest_move_of_a_host_atom_Å": 1.62, "the_cell's_moment_μB": 0, "highest_filled_orbital": {"eV": 3.38, "percent_on_the_guest": 14}, "lowest_empty_orbital": {"eV": 6.81, "percent_on_the_guest": 30}}}}, "DD-RSH-CAM": {"moments_and_shares": "Hirshfeld's and Voronoi's, in our DFT code", "nearest_atoms_of_the_replaced_atom_Å": {"O": [1.61], "N": [1.72, 1.72, 1.73]}, "by_charge": {"+3": {"is_settled": false, "nearest_atoms_Å": {"O": [2.16, 2.55], "N": [2.32, 2.59, 2.66]}, "guest_off_its_site_Å": 2.5, "largest_move_of_a_host_atom_Å": 1.42, "the_cell's_moment_μB": 0, "highest_filled_orbital": {"eV": 0.15, "percent_on_the_guest": 1}, "lowest_empty_orbital": {"eV": 5.31, "percent_on_the_guest": 0}}, "+1": {"is_settled": false, "nearest_atoms_Å": {"O": [2.12, 2.63], "N": [2.31, 2.62]}, "guest_off_its_site_Å": 2.0, "largest_move_of_a_host_atom_Å": 0.64, "the_cell's_moment_μB": 2, "moment_on_the_guest_μB": 0.01, "highest_filled_orbital": {"eV": 0.19, "percent_on_the_guest": 1}, "lowest_empty_orbital": {"eV": 4.33, "percent_on_the_guest": 1}}, "0": {"is_settled": false, "nearest_atoms_Å": {"O": [2.11], "N": [2.3, 2.48, 2.59]}, "guest_off_its_site_Å": 1.86, "largest_move_of_a_host_atom_Å": 0.75, "the_cell's_moment_μB": 1, "moment_on_the_guest_μB": 0.01, "highest_filled_orbital": {"eV": 0.67, "percent_on_the_guest": 1}, "lowest_empty_orbital": {"eV": 4.94, "percent_on_the_guest": 0}}, "-1": {"is_settled": false, "nearest_atoms_Å": {"O": [2.15], "N": [2.31, 2.31, 2.47]}, "guest_off_its_site_Å": 0.87, "largest_move_of_a_host_atom_Å": 1.04, "the_cell's_moment_μB": 0, "highest_filled_orbital": {"eV": 0.56, "percent_on_the_guest": 3}, "lowest_empty_orbital": {"eV": 8.35, "percent_on_the_guest": 37}}, "-2": {"is_settled": false, "nearest_atoms_Å": {"N": [2.29, 2.29, 2.42], "O": [2.29], "Si": [2.78]}, "guest_off_its_site_Å": 0.79, "largest_move_of_a_host_atom_Å": 1.41, "the_cell's_moment_μB": 1, "moment_on_the_guest_μB": 0.26, "highest_filled_orbital": {"eV": 3.84, "percent_on_the_guest": 18}, "lowest_empty_orbital": {"eV": 7.79, "percent_on_the_guest": 20}}, "-3": {"is_settled": false, "nearest_atoms_Å": {"O": [2.2], "N": [2.34, 2.34, 2.38], "Si": [2.75]}, "guest_off_its_site_Å": 0.75, "largest_move_of_a_host_atom_Å": 1.63, "the_cell's_moment_μB": 0, "highest_filled_orbital": {"eV": 3.73, "percent_on_the_guest": 14}, "lowest_empty_orbital": {"eV": 8.46, "percent_on_the_guest": 14}}}}}, "structure": {"host": {"relaxed_in": "r²SCAN", "relaxed_by": "our DFT code", "cell": {"a": 8.885, "b": 5.501, "c": 4.856}, "sites": [["Si", "8b", 0.1768, 0.1507, 0], ["O", "4a", 0, 0.2111, 0.0515], ["N", "8b", 0.2182, 0.1241, 0.6551]], "starting_structure": "a measured one from the Crystallography Open Database"}, "defect_in_r²SCAN": {"supercell_vectors_Å": [[8.885, -5.501, 0.0], [-8.885, -5.501, 0.0], [0.0, -5.501, -9.712]], "the_16_nearest_atoms_from_the_guest_by_charge_Å": {"+3, not settled": [["O", -0.4, -0.75, 2.03], ["N", 1.94, -1.27, -0.14], ["O", -0.2, 2.47, -0.48], ["N", -2.25, -1.26, 0.12], ["N", 2.25, 1.48, -0.02], ["O", -0.16, -2.74, -0.45], ["O", -0.13, -0.73, -2.75], ["Si", -1.96, -1.13, 1.86], ["N", -2.57, 1.45, 0.09], ["Si", 2.86, -0.06, -0.76], ["Si", 1.36, 2.76, -0.78], ["Si", 1.45, -2.72, -0.79], ["Si", -3.11, 0.0, -0.69], ["Si", -1.76, -2.73, -0.68], ["Si", -1.82, 2.79, -0.71], ["N", 2.42, 0.14, -2.42]], "+1, not settled": [["O", -0.91, -0.57, 1.84], ["N", 1.85, -1.2, -0.7], ["O", -0.43, 2.35, -1.07], ["N", 2.06, 1.55, -0.61], ["N", 1.98, 0.31, 1.86], ["O", -0.35, -2.55, -0.97], ["N", -2.48, -1.16, -0.39], ["Si", -2.38, -1.05, 1.37], ["Si", 2.66, 0.06, -1.4], ["Si", 1.26, -2.63, -1.33], ["Si", 2.5, 1.74, 1.07], ["N", -2.92, 1.53, -0.46], ["Si", 1.15, 2.81, -1.36], ["O", -0.41, -0.65, -3.39], ["Si", -1.96, -2.62, -1.21], ["N", 1.25, -2.71, 1.83]], "0": [["O", -0.93, -1.05, 1.6], ["N", 1.42, -1.4, -1.17], ["N", 2.01, 0.02, 1.46], ["N", 2.04, 1.3, -0.99], ["O", -0.44, 2.14, -1.44], ["Si", -2.36, -1.45, 0.98], ["Si", 2.46, 1.45, 0.73], ["N", -2.42, -1.52, -0.79], ["Si", 2.45, -0.25, -1.78], ["N", -2.89, 1.18, -0.85], ["Si", 1.15, 2.57, -1.74], ["N", 1.45, 2.69, 1.44], ["N", 1.25, -3.01, 1.45], ["Si", 1.11, -2.93, -1.74], ["Si", -2.06, 2.47, -1.66], ["O", -0.45, -3.31, -1.44]], "-1": [["O", -1.59, 0.18, 1.46], ["N", 1.58, -0.83, -1.5], ["N", 1.84, 0.81, 1.23], ["N", 0.67, -2.12, 1.15], ["O", -0.79, -2.01, -1.66], ["N", 1.47, 1.98, -1.23], ["Si", -2.91, -0.38, 0.74], ["Si", 2.16, 0.58, -2.09], ["Si", 2.04, 2.25, 0.43], ["Si", 0.81, -2.16, -2.07], ["N", -2.9, -0.54, -1.02], ["O", -1.0, 2.92, -1.71], ["Si", 2.0, 0.57, 2.85], ["Si", 0.52, -2.12, 2.81], ["Si", -2.41, -2.0, -1.84], ["Si", 1.73, -3.2, 0.45]], "-2": [["O", -1.54, -0.62, 1.56], ["N", 1.02, -0.8, -1.88], ["N", 2.01, 0.76, 0.87], ["N", 0.82, -2.21, 0.78], ["Si", -2.7, -0.67, 0.2], ["N", 1.52, 1.92, -1.62], ["Si", 2.08, 2.19, 0.03], ["Si", 1.96, 0.43, -2.45], ["Si", 2.09, 0.49, 2.5], ["Si", 0.61, -2.25, 2.43], ["Si", 0.62, -2.29, -2.44], ["N", 1.07, -0.75, 3.19], ["O", -0.96, -2.57, -2.16], ["N", -3.06, -0.88, -1.6], ["N", 1.0, 3.34, 0.78], ["O", -0.96, 2.78, -2.11]], "-3": [["O", -1.33, -0.67, 1.58], ["N", 0.91, -0.75, -2.04], ["N", 2.13, 0.8, 0.67], ["N", 0.83, -2.2, 0.58], ["Si", -2.64, -0.62, -0.31], ["Si", 2.12, 2.22, -0.19], ["N", 1.52, 1.95, -1.83], ["Si", 2.13, 0.51, 2.29], ["Si", 0.57, -2.25, 2.22], ["N", 1.11, -0.75, 2.98], ["Si", 1.87, 0.43, -2.65], ["Si", 0.53, -2.23, -2.65], ["N", 1.0, 3.34, 0.55], ["N", -2.85, -2.21, 0.48], ["O", -1.06, -2.54, -2.46], ["Si", -2.28, -2.02, 2.11]]}}}, "notes": {"on all the methods": ["Charges from +3 to −5 were calculated, in a supercell of 80 atoms whose images lie 10.4 Å apart. There, at one mean-value k-point, away from Γ, VASP relaxed 162 defect structures with PBEsol, and then, with r²SCAN, the best at each charge that the defect held. A relaxation stops, often at its first step in the second functional, once it is predicted to gain under 4 meV more in the first or 8 meV in the second (16 after its first step), and that gain is counted. One that runs out of steps may have up to 50 meV left. The size correction (after Kumagai and Oba) uses a static permittivity of 5.4 to 6.5 by axis. Of the structures in PBEsol, 76 began from random distortions, at charges of +3, +2, +1, 0, −1, −2 and −3, and one of these came to no usable end. Where PBEsol left other forms near the best there, the lowest few were relaxed in r²SCAN too. Last, twelve in PBEsol began from the best structure of a nearby charge. That stage, with its finds carried to nearby charges, lowered the first supercell's own state by 0.13 eV at +1. Since the first supercell's size can decide between close structures, two more of them, at charges of 0 and −2, were relaxed in r²SCAN in a larger one too. No clearly lower state came of that.", "This La has its usual valence at a charge of −1, so at −3 the last electrons may be trapped on the host's atoms beside it.", "Only the nearest neighbours are listed, so longer bonds may be left out.", "Every value leaves out spin–orbit coupling, which in r²SCAN hardly changes the host's gap.", "The host was relaxed with its symmetry kept. On a coarser k-mesh that both codes took, VASP's gap with the supercell's PAW files differs from our DFT code's in HSE06 by +0.005 eV (+0.1%), and in DD-RSH-CAM by +0.015 eV (+0.2%).", "DD-RSH-CAM's share of exact exchange comes from the electronic permittivity in r²SCAN, and wasn't made self-consistent. Fitted to the screening in the random-phase approximation on r²SCAN's bands, its inverse range is 1.41 Å⁻¹.", "The search can still miss a lower structure. In 91 settled defects of a random sample, twelve further random starting structures at each charge that they held lowered the least energy at some Fermi level by over 0.1 eV in 11, in r²SCAN's first supercell. The median of those falls was 0.4 eV (17% of the gap), and the largest 1.9 eV. Counting unstable charges too, 27 of 424 states fell by over 0.1 eV. This record's values include no such further random structures.", "At a charge of +1, the stage with random starts replaced the search's earlier state, for a gain of under 0.5 eV. That earlier state didn't go on to any larger supercell or hybrid, where it could be the lower. ", "To scale any error here, 0.1 eV is 1.5% of this crystal's gap in HSE06. The tests and other runs of ours that the methods' notes cite mostly used earlier builds of the programs."], "on r²SCAN": ["Aligned by the mean electrostatic potential, HSE06's valence-band top lies 0.72 eV below r²SCAN's, and its conduction-band bottom 0.27 eV above r²SCAN's, whose gap is 5.63 eV with the supercell's settings. Unless it is said below, a deep level stays put while those edges move, so its depth changes by that edge's shift.", "With r²SCAN, VASP also relaxed the states that are stable or nearly so in a larger supercell, of 160 atoms whose images lie 13.2 Å apart, and corrected them likewise. That changed their energies by −0.07 eV at +3, −0.19 eV at +2, +0.09 eV at +1, −0.14 eV at 0, +0.14 eV at 0 with the hole trapped, +0.04 eV at −1, −0.20 eV at −2 and −0.07 eV at −3. The results include those changes, while the structures are the first cell's. Any other charge takes the change of the nearest one that was repeated without a trapped carrier. Counting from the valence-band top, the first cell alone gave (+3/+1) at 0.30 eV; (+1/0) unsettled at 1.13 eV; (0/−1) at 1.96 eV; (−1/−3) at 6.28 eV. Not all of that is settled. A still larger cell might move (+1/0), (0/−1), (−1/−2) and (−2/−3) by up to as much again, either way.", "At a charge of −1, it has 1 O at 2.16 Å and 3 N at 2.33 to 2.50 Å, where Si had 1 O at 1.62 Å and 3 N at 1.72 Å, and lies 0.9 Å off the site, and one O atom has moved 1.0 Å away from the defect's site. At a charge of 0, with one unpaired electron and 75% of the atoms' spin on one N, it has 1 O at 2.13 Å and 3 N at 2.31 to 2.62 Å, where Si had 1 O at 1.62 Å and 3 N at 1.72 Å (of which 1 N is now 3.57 Å away), and lies 1.9 Å off the site, and one O atom has moved 0.8 Å away from the defect's site. At a charge of −2, with one unpaired electron and 89% of the atoms' spin on one La, one Si, one N and one O, it has 1 O at 2.28 Å and 3 N at 2.28 to 2.48 Å, where Si had 1 O at 1.62 Å and 3 N at 1.72 Å, and lies 0.9 Å off the site, and one O atom has moved 1.4 Å away from the defect's site. At a charge of +1, with two unpaired electrons and 73% of the atoms' spin on two N, it has 2 O at 2.13 to 2.62 Å and 2 N at 2.31 to 2.65 Å, where Si had 1 O at 1.62 Å and 3 N at 1.72 Å (of which 2 N are now 2.73 to 3.50 Å away), and lies 1.9 Å off the site. At a charge of −3, it has 1 O at 2.18 Å and 3 N at 2.35 to 2.42 Å, where Si had 1 O at 1.62 Å and 3 N at 1.72 Å, and lies 0.9 Å off the site, and one O atom has moved 1.6 Å away from the defect's site.", "At a charge of 0 the defect can capture an electron from the conduction-band bottom, which frees 4.56 eV. The atoms then move, by 13.2 amu^½ Å in mass-weighted distance, and give 1.32 eV to phonons, so the emission peaks at 3.24 eV. That relaxation includes its change of −0.26 eV from the first supercell to the larger one in r²SCAN. Of the first supercell's 1.58 eV, 0.34 eV is the correction for the cell's size, mostly for the ions' polarisation beyond it. The motion and its forces are only those within the cell. By the forces that set off that motion, the phonons' mean energy is 75 meV. That makes the band 0.74 eV wide at half its height in the cold, and 0.78 eV at 300 K. The two states' parabolas cross 2.0 eV up, which is the classical barrier to capture without light. Any error in HSE06's gap passes into these energies. Stiff modes rule the phonons' mean energy, and far softer ones the atoms' motion, so that Huang–Rhys factor can't be trusted. The electron is taken from its band's edge, though by this method it first traps itself in this crystal, by perhaps 0.17 eV, which would lower the zero-phonon line by as much. In our tests of an earlier version of this method in GaN, emission peaks were 0.15 to 0.9 eV too low, or 4 to 26% of its gap.", "Where La has a partly filled d or f shell, its levels are less sure, since r²SCAN misplaces such a shell.", "At a charge of +1, but for the move of the valence-band top to HSE06's, holes are bound hardly more deeply than in the perfect crystal, if at all, and may lie on the host. So that charge isn't counted. Whether a charge more positive than 0 is stable isn't known, since that turns on an energy that this method can't give.", "These numbers aren't settled, and are only for information. With the Fermi level at the valence-band top, the formation energy came out at 4.58 eV at a charge of +3, 5.09 eV at +2 and 5.33 eV at +1. Counted from the valence-band top, the runs put the level (+3/+1) at 0.38 eV and the level (+1/0) at 0.97 eV.", "With the Fermi level at the valence-band top, the formation energy is 28.55 eV at a charge of −4 and 35.13 eV at −5. By these runs those charges are never stable, and in a larger cell the defect may not keep them.", "N₂ and O₂ are taken as no richer than at 1000 K and 1 bar, and all else is at 0 K.", "The supercell's shape and volume were held, and the strain around this La reaches its images, so the formation energies may be too high or too low.", "The size correction reaches 1.8 eV in the first supercell, so the energy at a charge of −3 is less sure. The charge −2 is stable by only 0.01 eV, which is within this method's error, so it may not be stable at all. HSE06 often makes so wide a gap too narrow, by a few tenths of an eV or, in the widest, by over 2 eV, so levels may lie further from one edge or both than is given, and one just inside the true gap may be missed. The edges' error also passes into the formation energies of charged states, and of those with a shallow or localised carrier.", "The chemical potentials rest on energies at 0 K in r²SCAN, by our DFT code, of the elements, the host and any competing phases, each relaxed within its symmetry and searched for lower magnetic states in small cells. Those phases were picked from lists of known and predicted crystals by earlier calculations and learned potentials' estimates, so one may have been missed. Unmeasured cells that seem to be only the host with a little of the guest weren't counted."], "on HSE06": ["Our DFT code then relaxed the perfect cell and 13 of the defect's structures in HSE06, on the same lattice. The perfect cell's atoms hardly moved. The valence-band top and the gap of 6.60 eV are HSE06's by our DFT code for the crystal's own cell, whose atoms were relaxed likewise, but on a k-mesh and with its symmetry kept. That narrowed the gap by 0.02 eV.", "The study in r²SCAN has these doubts. At a charge of +1, but for the move of the valence-band top to HSE06's, holes are bound hardly more deeply than in the perfect crystal, if at all, and may lie on the host. So that charge isn't counted. Whether a charge more positive than 0 is stable isn't known, since that turns on an energy that this method can't give. The hybrid started only from its structures and what those became in the other hybrid, so a level beside a charge of +1 isn't settled here either.", "At each structure's end our DFT code searched for a lower electronic state, with the net spin free. The atoms were held in that search, so it can miss a state that is lower only once they have moved. For the states that count it found none more than 0.03 eV lower.", "At a charge of +2 the defect was also relaxed from the structure and spin that it has in DD-RSH-CAM, which gave no clearly lower state that it holds tightly. At a charge of −2 the defect was also relaxed from the structure and spin that it has in DD-RSH-CAM, which gave no clearly lower state that it holds tightly.", "With r²SCAN, VASP also relaxed the states that are stable or nearly so in a larger supercell, of 160 atoms whose images lie 13.2 Å apart, and corrected them likewise. That changed their energies by −0.07 eV at +3, −0.19 eV at +2, +0.09 eV at +1, −0.14 eV at 0, +0.04 eV at −1, −0.20 eV at −2 and −0.07 eV at −3. HSE06 wasn't run in that cell, and its energies at those charges are given the same changes. A still larger cell might move a level by up to as much again, either way. Any other charge takes the change of the nearest one that was repeated without a trapped carrier. Where its own hole is spread and not trapped, that state takes the change of the one without it.", "As the Fermi level rises through the gap, the defect's charge seems to go from +3 to +1, then 0, then −1, then −3. (+3/+1) isn't settled, and came out 0.60 eV above the valence-band top and 6.00 eV below the conduction-band bottom. It takes more than one electron at once (negative U), and there the charge +2 lies 0.26 eV higher. (+1/0) isn't settled, and came out 0.81 eV above the valence-band top and 5.79 eV below the conduction-band bottom. (0/−1) lies 1.89 eV above the valence-band top and 4.71 eV below the conduction-band bottom. (−1/−3) lies 6.12 eV above the valence-band top and 0.48 eV below the conduction-band bottom. It takes more than one electron at once, but there the charge −2 lies 0.08 eV higher, so near that a negative U isn't shown.", "Counting from the valence-band top, the study from r²SCAN's energies, in HSE06's gap of 6.62 eV on r²SCAN's structure, has (+3/+1) at 0.38 eV; (+1/0) at 0.97 eV; (0/−1) at 2.06 eV; (−1/−2) at 6.21 eV; (−2/−3) at 6.23 eV. Not all of that study's levels are settled.", "At a charge of −1, it has 1 O at 2.16 Å and 3 N at 2.31 to 2.48 Å, where Si had 1 O at 1.62 Å and 3 N at 1.72 Å, and lies 0.9 Å off the site, and one O atom has moved 1.0 Å away from the defect's site. At a charge of 0, with one unpaired electron and 72% of the atoms' spin on one N, it has 1 O at 2.12 Å and 3 N at 2.30 to 2.60 Å, where Si had 1 O at 1.62 Å and 3 N at 1.72 Å (of which 1 N is now 3.55 Å away), and lies 1.9 Å off the site, and one O atom has moved 0.7 Å away from the defect's site. At a charge of +1, with two unpaired electrons and 73% of the atoms' spin on two N, it has 2 O at 2.13 to 2.60 Å and 2 N at 2.30 to 2.62 Å, where Si had 1 O at 1.62 Å and 3 N at 1.72 Å (of which 2 N are now 2.76 to 3.54 Å away), and lies 1.9 Å off the site. At a charge of −3, it has 1 O at 2.19 Å and 3 N at 2.35 to 2.41 Å, where Si had 1 O at 1.62 Å and 3 N at 1.72 Å, and lies 0.8 Å off the site, and one O atom has moved 1.6 Å away from the defect's site. At a charge of +3, it has 2 O at 2.17 to 2.52 Å and 3 N at 2.31 to 2.67 Å, where Si had 1 O at 1.62 Å and 3 N at 1.72 Å (of which 2 N are now 3.88 to 4.13 Å away), and lies 2.5 Å off the site, and one N atom has moved 1.4 Å off its site, and two N have formed a bond of 1.24 Å.", "The defect's own relaxation in HSE06 gained 0.04 eV at +3, 0.01 eV at +2, 0.02 eV at +1, 0.02 eV at 0, 0.01 eV at −1, 0.03 eV at −2, 0.04 eV at −3, 0.02 eV at −4 and 0.02 eV at −5.", "At a charge of 0 the defect can capture an electron from the conduction-band bottom, which frees 4.71 eV. The atoms then move, by 13.1 amu^½ Å in mass-weighted distance, and give 1.37 eV to phonons, so the emission peaks at 3.34 eV. That relaxation includes its change of −0.26 eV from the first supercell to the larger one in r²SCAN. Of the first supercell's 1.63 eV, 0.34 eV is the correction for the cell's size, mostly for the ions' polarisation beyond it. The motion and its forces are only those within the cell. By the forces that set off that motion, the phonons' mean energy is 77 meV. That makes the band 0.76 eV wide at half its height in the cold, and 0.80 eV at 300 K. The two states' parabolas cross 2.0 eV up, which is the classical barrier to capture without light. Any error in HSE06's gap passes into these energies. Stiff modes rule the phonons' mean energy, and far softer ones the atoms' motion, so that Huang–Rhys factor can't be trusted. This hybrid's light, as it's calculated here, wasn't checked against measurement.", "Where La has a partly filled d or f shell, its levels are less sure, since its starting structures and spins come from semilocal functionals, and a hybrid too can misplace such a shell.", "HSE06 often makes so wide a gap too narrow, by a few tenths of an eV or, in the widest, by over 2 eV, so levels may lie further from one edge or both than is given, and one just inside the true gap may be missed.", "The search can miss holes that are trapped on separate anions, and the hybrid was given a further start for them only where its notes say so, on one choice of atoms. So a state with several holes may lie lower than any here, by some tenths of an eV or more, which would move or add levels on the valence band's side.", "At a charge of +3 it has moved so far that it is really an interstitial beside a vacancy.", "This La has no valence electron left to give once the defect's charge is −1, so at +3 the further holes are on the host's atoms."], "on DD-RSH-CAM": ["Our DFT code then relaxed the perfect cell and 13 of the defect's structures in DD-RSH-CAM, on the same lattice. The perfect cell's atoms moved by up to 0.09 Å, which gained 0.27 eV, and the defect's structures were given the same moves beforehand. The valence-band top and the gap of 8.13 eV are DD-RSH-CAM's by our DFT code for the crystal's own cell, whose atoms were relaxed likewise, but on a k-mesh and with its symmetry kept. That narrowed the gap by 0.09 eV. DD-RSH-CAM's share of exact exchange falls from 100% at short range to 31% at long range, which is the inverse of the crystal's electronic permittivity, and is half way between at 0.3 Å.", "The study in r²SCAN has these doubts. At a charge of +1, but for the move of the valence-band top to HSE06's, holes are bound hardly more deeply than in the perfect crystal, if at all, and may lie on the host. So that charge isn't counted. Whether a charge more positive than 0 is stable isn't known, since that turns on an energy that this method can't give. The hybrid started only from its structures and what those became in the other hybrid, so a level beside a charge of +1 isn't settled here either.", "At each structure's end our DFT code searched for a lower electronic state, with the net spin free. The atoms were held in that search, so it can miss a state that is lower only once they have moved. For the states that count it found none more than 0.03 eV lower.", "At a charge of +2 the defect was also relaxed from the structure and spin that it has in HSE06, which gave no clearly lower state that it holds tightly. At a charge of −2 the defect was also relaxed from the structure and spin that it has in HSE06, which gave no clearly lower state that it holds tightly.", "With r²SCAN, VASP also relaxed the states that are stable or nearly so in a larger supercell, of 160 atoms whose images lie 13.2 Å apart, and corrected them likewise. That changed their energies by −0.07 eV at +3, −0.19 eV at +2, +0.09 eV at +1, −0.14 eV at 0, +0.04 eV at −1, −0.20 eV at −2 and −0.07 eV at −3. DD-RSH-CAM wasn't run in that cell, and its energies at those charges are given the same changes. A still larger cell might move a level by up to as much again, either way. Any other charge takes the change of the nearest one that was repeated without a trapped carrier. Where its own hole is spread and not trapped, that state takes the change of the one without it.", "As the Fermi level rises through the gap, the defect's charge seems to go from +3 to +1, then 0, then −1, then −2, then −3. (+3/+1) isn't settled, and came out 1.41 eV above the valence-band top and 6.71 eV below the conduction-band bottom. It takes more than one electron at once (negative U), and there the charge +2 lies 0.13 eV higher. (+1/0) isn't settled, and came out 1.97 eV above the valence-band top and 6.15 eV below the conduction-band bottom. (0/−1) lies 3.03 eV above the valence-band top and 5.10 eV below the conduction-band bottom. (−1/−2) lies 7.21 eV above the valence-band top and 0.92 eV below the conduction-band bottom. (−2/−3) lies 7.24 eV above the valence-band top and 0.89 eV below the conduction-band bottom.", "Counting from the valence-band top, the study from r²SCAN's energies, in HSE06's gap of 6.6 eV, has (+3/+1) at 0.38 eV; (+1/0) at 0.97 eV; (0/−1) at 2.06 eV; (−1/−2) at 6.21 eV; (−2/−3) at 6.23 eV. That puts (+3/+1) 6.24 eV, (+1/0) 5.64 eV, (0/−1) 4.56 eV, (−1/−2) 0.40 eV and (−2/−3) 0.39 eV below HSE06's conduction-band bottom. Not all of that study's levels are settled.", "At a charge of −1, it has 1 O at 2.15 Å and 3 N at 2.31 to 2.47 Å, where Si had 1 O at 1.61 Å and 3 N at 1.72 Å, and lies 0.9 Å off the site, and one O atom has moved 1.0 Å away from the defect's site. At a charge of 0, with one unpaired electron and 76% of the atoms' spin on one N, it has 1 O at 2.11 Å and 3 N at 2.30 to 2.59 Å, where Si had 1 O at 1.61 Å and 3 N at 1.72 Å (of which 1 N is now 3.53 Å away), and lies 1.9 Å off the site, and one O atom has moved 0.7 Å away from the defect's site. At a charge of −2, with one unpaired electron and 61% of the atoms' spin on one Si and one La, it has 1 O at 2.29 Å, 3 N at 2.29 to 2.42 Å and 1 Si at 2.78 Å, where Si had 1 O at 1.61 Å and 3 N at 1.72 Å, and lies 0.8 Å off the site, and one O atom has moved 1.4 Å away from the defect's site. At a charge of +1, with two unpaired electrons and 76% of the atoms' spin on two N, it has 1 O at 2.12 Å and 2 N at 2.31 to 2.62 Å, where Si had 1 O at 1.61 Å and 3 N at 1.72 Å (of which 2 N are now 2.82 to 3.61 Å away), and lies 2.0 Å off the site. At a charge of −3, it has 1 O at 2.20 Å and 3 N at 2.34 to 2.38 Å, where Si had 1 O at 1.61 Å and 3 N at 1.72 Å, and lies 0.8 Å off the site, and one O atom has moved 1.6 Å away from the defect's site.", "The defect's own relaxation in DD-RSH-CAM gained 0.17 eV at +3, 0.55 eV at +2, 0.10 eV at +1, 0.08 eV at 0, 0.11 eV at −1, 0.18 eV at −2, 0.25 eV at −3, 0.17 eV at −4 and 0.18 eV at −5.", "At a charge of 0 the defect can capture an electron from the conduction-band bottom, which frees 5.10 eV. That relaxation includes its change of −0.26 eV from the first supercell to the larger one in r²SCAN. Of the first supercell's 1.73 eV, 0.35 eV is the correction for the cell's size, mostly for the ions' polarisation beyond it. The motion and its forces are only those within the cell. By the forces that set off that motion, the phonons' mean energy is 80 meV. That makes the band 0.81 eV wide at half its height in the cold, and 0.84 eV at 300 K. The two states' parabolas cross 2.2 eV up, which is the classical barrier to capture without light. Any error in DD-RSH-CAM's gap passes into these energies. Stiff modes rule the phonons' mean energy, and far softer ones the atoms' motion, so that Huang–Rhys factor can't be trusted. This hybrid's light, as it's calculated here, wasn't checked against measurement.", "Where La has a partly filled d or f shell, its levels are less sure, since its starting structures and spins come from semilocal functionals, and a hybrid too can misplace such a shell.", "The charge −2 is stable by only 0.02 eV, which is within this method's error, so it may not be stable at all. In our tests on oxides of Zn, Cd or main-group metals, DD-RSH-CAM's gap was usually wider than the measured one, in nine of them by 0.7 eV on average. So this gap may be too wide, and levels may lie nearer one edge or both than is given.", "The search can miss holes that are trapped on separate anions, and the hybrid was given a further start for them only where its notes say so, on one choice of atoms. So a state with several holes may lie lower than any here, by some tenths of an eV or more, which would move or add levels on the valence band's side.", "At a charge of +1 it has moved so far that it is really an interstitial beside a vacancy."]}, "run_times": ["HSE06 single point, with a search for lower states, in our DFT code, 2 runs (80 atoms): 146 to 199 s each on 8 vCPUs (AMD EPYC, Intel Xeon).", "HSE06 relaxation, with a search for lower states, in our DFT code, 14 runs (80 atoms): 94 to 1,633 s each on 8 vCPUs (AMD EPYC, Intel Xeon).", "HSE06 band edges of the host in our DFT code (10 atoms): 11 s on 16 vCPUs (AMD EPYC).", "HSE06 relaxation of the host's own cell in our DFT code (10 atoms): 100 s on 8 vCPUs (Intel Xeon).", "HSE06 band edges of the host in our DFT code (10 atoms): 27 s on 8 vCPUs (Intel Xeon).", "DD-RSH-CAM single point, with a search for lower states, in our DFT code, 2 runs (80 atoms): 198 to 254 s each on 8 vCPUs (AMD EPYC, Intel Xeon).", "DD-RSH-CAM relaxation, with a search for lower states, in our DFT code, 15 runs (80 atoms): 207 to 4,461 s each on 8 vCPUs (AMD EPYC, Intel Xeon).", "DD-RSH-CAM band edges of the host in our DFT code (10 atoms): 16 s on 16 vCPUs (AMD EPYC).", "DD-RSH-CAM relaxation of the host's own cell in our DFT code (10 atoms): 52 s on 8 vCPUs (AMD EPYC).", "DD-RSH-CAM band edges of the host in our DFT code (10 atoms): 79 s on 8 vCPUs (Intel Xeon).", "HSE06 single point of a reference in our DFT code, 2 runs (2 to 4 atoms): 11 to 67 s each on 8 vCPUs (AMD EPYC).", "r²SCAN single point, with a search for lower states, in our DFT code, 7 runs (80 atoms): 36 to 127 s each on 8 vCPUs (AMD EPYC, Intel Xeon).", "r²SCAN single point of a reference in our DFT code, 2 runs (2 to 4 atoms): 3 to 5 s each on 8 vCPUs (AMD EPYC).", "G₀W₀ of the host in our DFT code (10 atoms): 10 s on 16 vCPUs (AMD EPYC).", "G₀W₀ of a doped supercell in our DFT code, 2 runs (80 atoms): 94 to 116 s each on 16 vCPUs (AMD EPYC)."]}